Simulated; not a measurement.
{"formula": "Rb2(SH)I", "space_group": "P2_1/m", "property": "effective masses", "method": {"name": "r²SCAN+rVV10 without spin–orbit coupling or phonons, as the bare bands' conductivity masses, averaged over each edge's carriers at 300 K", "program": "The DFT code and BoltzTraP2 26.3.1", "known_error": "We have no test on bands as narrow as its holes', whose masses depend strongly on the functional, and whose real carriers often hop as small polarons, while in our tests the electrons' masses of 12 semiconductors were 8% off HSE06's."}, "notes": ["A carrier's mass is the harmonic mean over directions.", "The distance to the next band is the least at one k-point, among the states within 0.1 eV of the edge.", "A density-of-states mass gives the effective density of states at 300 K, and can lie under the conductivity mass where a band isn't parabolic.", "Spin–orbit coupling on its heavy atoms can change the masses markedly.", "The remaining notes are on the crystal's structure and ground state.", "The gap in r²SCAN+rVV10 is typically 20 to 30% too narrow, by our tests."], "structure": {"cell": {"a": 7.11, "b": 5.168, "c": 9.529, "beta": 99.32}, "sites": [["Rb", "2e", 0.2141, 0.25, 0.3559], ["Rb", "2e", 0.2659, 0.25, 0.9039], ["H", "2e", 0.6348, 0.25, 0.7575], ["S", "2e", 0.7684, 0.25, 0.8751], ["I", "2e", 0.7171, 0.25, 0.3675]], "relaxed_in": "r²SCAN+rVV10", "starting_structure": "a calculated one from the Alexandria database"}, "values": {"electron_mass_mₑ": 0.37, "electron_masses_by_direction_mₑ": {"at 12° from [10−1]": 0.36, "along b": 0.37, "at 5° from [101]": 0.38}, "electron_density_of_states_mass_mₑ": 0.36, "effective_density_of_conduction_states_at_300_K_per_cm3": 5.5e+18, "conduction_bottom_at": "Γ", "distance_to_the_next_conduction_band_eV": 0.58, "hole_mass_mₑ": 5.2, "hole_masses_by_direction_mₑ": {"along b": 3.4, "at 7° from [101]": 6.1, "at 23° from a": 8.6}, "hole_density_of_states_mass_mₑ": 4.1, "effective_density_of_valence_states_at_300_K_per_cm3": 2.1e+20, "valence_top_at": "Γ", "distance_to_the_next_valence_band_eV": 0.01}, "ground_state": {"method": "r²SCAN+rVV10", "program": "dft", "energy_above_hull_meV_per_atom": 13, "magnetic_order": "none"}, "run_times": {"this_property": ["r²SCAN+rVV10 single point with band energies, 6 runs (10 atoms, 36 k-points): from 7 s (bands at 48 k-points) to 28 s (bands at 320 k-points) on 16 vCPUs (Intel Xeon), summing to 79 s.", "BoltzTraP2, band interpolation and Boltzmann transport (10 atoms, 5 bands, 382 irreducible k-points): 14 s on 4 vCPUs (AMD EPYC).", "Together these used 22 vCPU-minutes."]}}